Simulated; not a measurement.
{"formula": "Y3IrAl3SnGe", "space_group": "P-6", "property": "Mössbauer parameters", "of": {"nucleus": "119Sn"}, "method": {"name": "r²SCAN", "program": "dft", "known_error": "In our tests its isomer shifts missed 27 measured ones by 0.12 mm/s on average, and its splittings were typically a quarter off, and too large for tin(II)."}, "notes": ["The parameters are for atoms at rest. Velocities are for the γ ray of 23.87 keV. The splitting has the sign of eQVzz, for the excited level's tabulated quadrupole moment Q of −132 mb (Stone, IAEA, INDC(NDS)-0833, 2021).", "The isomer shift is against CaSnO₃ or SnO₂, from the density at the nucleus by a straight line that is fitted to the measured shifts of 27 sites. How well it ranks similar crystals hasn't been tested.", "Spin–orbit coupling is left out, which can move the gradients at and beside Ir and Sn. In our tests it moved some heavy elements' by next to nothing, and Bi's in Bi₂Se₃ by over half."], "structure": {"cell": {"a": 7.104, "c": 4.27}, "sites": [["Y", "3j", 0.4113, 0.0106, 0], ["Ir", "1a", 0, 0, 0], ["Al", "3k", 0.2246, 0.2198, 0.5], ["Sn", "1d", "1/3", "2/3", 0.5], ["Ge", "1f", "2/3", "1/3", 0.5]], "relaxed_in": "r²SCAN", "starting_structure": "a calculated one from the Open Quantum Materials Database"}, "values": {"sites": {"Sn": {"isomer_shift_mm_per_s": 1.75, "quadrupole_splitting_mm_per_s": 1.15, "Vzz_1e21_V_per_m2": -13.8, "asymmetry": 0, "Vzz_axis": "along c"}}}, "ground_state": {"method": "r²SCAN", "program": "dft", "energy_above_hull_meV_per_atom": 33, "magnetic_order": "none"}, "notes_on_the_results": {"notes": ["By Löwdin's projections, Sn's valence shell holds 1.22 s and 3.13 p electrons, of which the p orbital along the axis of Vzz holds 1.17 electrons, and the two across it 0.98 each on average. These counts move charge from anions to cations, so they compare only between sites with like neighbours, and to about 0.03 electron. In our tests an imbalance of under 0.2 electron followed the gradient poorly. In a few test crystals an s electron was worth about +3.6 mm/s of shift, and a p electron −0.4."]}, "run_times": {"this_property": ["r²SCAN single point with electric field gradients, 2 runs (9 atoms): 8 s (1,215 k-points) and 33 s (2,736 k-points) on 16 vCPUs.", "r²SCAN single point (9 atoms, 588 k-points): 50 s on 4 vCPUs (Intel Xeon).", "Together these used 14 vCPU-minutes."]}}